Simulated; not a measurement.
{"formula": "Y2Ir2Ga", "space_group": "C2/c", "property": "relaxed structure and formation energy", "method": {"name": "r²SCAN", "program": "our DFT code", "known_error": "On alloys and other crystals with few anions or none in our tests, it missed measured formation enthalpies by 0.05 eV per atom and volumes by 1.5% on average. Its competing phases and elements may have used any of our builds. Put on one zero, their energies agreed within 0.13 meV per atom in nine of ten, but about one magnetic run in fifty ended in another state."}, "notes": ["A learned potential took the relaxation's first steps, and DFT finished it. No distortion of lower symmetry was looked for, except any that an order of spins or orbitals brings, so the crystal may be unstable against one.", "The values with spin–orbit coupling rest on a further run, with no atom moved. All the others leave it out. In our tests on six compounds, our DFT code and VASP differed by 0.01 eV per atom on average in the coupling's effect on the formation energy.", "The hull is built from a list of measured and predicted phases of these elements, in the same method. Most of those were relaxed by a learned potential and then loosely by DFT, which in a few left the potential's cell as it was.", "In our tests the cohesive energies of 22 transition metals missed by 0.4 eV per atom on average, and a compound carries its elements' errors in proportion.", "The states at the Fermi level are averaged over about 0.1 eV.", "The formation energy is relative to hcp Y (ferromagnetic in r²SCAN, unlike the real metal; the moments lower that metal by about 40 meV per Y atom), fcc Ir and α-Ga."], "caution": "Some of these results are doubtful; see the notes after them.", "structure": {"cell": {"a": 10.004, "b": 5.429, "c": 7.692, "beta": 104.06}, "sites": [["Y", "8f", 0.1452, 0.151, 0.1478], ["Ir", "8f", 0.1353, 0.3541, 0.5084], ["Ga", "4e", 0, 0.6305, 0.25]], "relaxed_in": "r²SCAN", "before_relaxation": {"source": "a calculated one from the Alexandria database", "space_group": "C2/c", "cell": {"a": 10.05, "b": 5.461, "c": 7.765, "beta": 104.18}, "sites": [["Y", "8f", 0.1454, 0.1497, 0.1479], ["Ir", "8f", 0.1355, 0.3546, 0.5085], ["Ga", "4e", 0, 0.6328, 0.25]]}}, "values": {"formation_energy_eV_per_atom": -0.943, "energy_above_hull_meV_per_atom": 0, "cohesive_energy_eV_per_atom": 6.01, "band_gap_eV": 0.0, "states_at_fermi_level_per_eV_per_atom": 0.64, "unenhanced_sommerfeld_coefficient_mJ_per_K2_per_mol_of_atoms": 1.5, "density_g_per_cm3": 10.36, "volume_Å3_per_atom": 20.26, "magnetic_order": "none", "formation_energy_with_spin_orbit_eV_per_atom": -0.933, "band_gap_with_spin_orbit_eV": 0.0, "states_at_fermi_level_with_spin_orbit_per_eV_per_atom": 0.63, "dimensions_of_bonding": 3, "is_polar": false, "nearest_neighbours_Å": {"Ir–Ga": 2.55, "Y–Ir": 2.89}, "neighbours": {"Y": "6 Ir at 2.89 to 3.18 Å, 4 Ga at 3.17 to 3.45 Å and 5 Y (2 at 3.55, 1 at 3.61 and 2 at 3.62 Å)", "Ir": "2 Ga at 2.55 and 2.59 Å, 2 Ir at 2.59 and 3.11 Å and 6 Y at 2.89 to 3.18 Å", "Ga": "4 Ir (2 at 2.55 and 2 at 2.59 Å) and 8 Y at 3.17 to 3.45 Å [distorted icosahedron]"}, "lowest_mixture_of_other_formulas": [{"formula": "Y3Ir3Ga", "space_group": "Cmcm", "share_of_atoms": 0.7, "formation_energy_eV_per_atom": -0.911, "structure_is_by_analogy": true}, {"formula": "YIrGa", "space_group": "Pnma", "share_of_atoms": 0.3, "formation_energy_eV_per_atom": -0.944, "structure_is_from": "the Materials Project"}], "energy_above_that_mixture_meV_per_atom": -22}, "notes_on_the_results": {"notes": ["Another structure of this formula, one built by analogy with a form of Y₂Co₂Ga, in space group Immm, lies 1 meV per atom above the crystal, which counts as a tie, and has nearly the same volume.", "No lower state came from starting with parallel or opposed spins."]}, "run_times": {"relaxation_and_ground_state": ["The learned potential PET-MAD, first guess at the structure, which DFT may not use (10 atoms): 11 s on 4 vCPUs (AMD EPYC).", "Our DFT code, r²SCAN single point, 2 runs (10 atoms): 12 s (192 k-points, light settings) and 18 s (64 k-points, spin-polarised) on 4 vCPUs (AMD EPYC).", "Our DFT code, r²SCAN single point, 9 runs: from 9 s (10 atoms, 192 k-points, spin-polarised, light settings) to 17 s (20 atoms, 96 k-points, spin-polarised, light settings) on 16 vCPUs (AMD EPYC), summing to 1.9 min.", "Our DFT code, r²SCAN relaxation (10 atoms, 200 k-points, 7 steps): 14 s on 16 vCPUs (AMD EPYC).", "Our DFT code, r²SCAN single point with band energies (10 atoms, 200 k-points, bands at 320 k-points): 12 s on 16 vCPUs (AMD EPYC).", "Our DFT code, r²SCAN single point with density of states (10 atoms, 98 k-points, 784-point k-mesh for the density of states): 12 s on 16 vCPUs (AMD EPYC).", "Our DFT code, r²SCAN+SOC single point with density of states (10 atoms, 98 k-points, 784-point k-mesh for the density of states): 36 s on 16 vCPUs (AMD EPYC).", "Together these used 53 vCPU-minutes."]}}